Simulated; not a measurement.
{"formula": "CoMoF6", "space_group": "R-3", "property": "Bader charges", "method": {"name": "r²SCAN+U (U = 2.3 eV on Co and 2.7 eV on Mo), with Bader's analysis of the density", "program": "our DFT code", "known_error": "In our tests on over 100 crystals, our DFT code's and VASP's mean charges of an element differed by 0.01 e in the median, and by about 0.3 e at most, in perchlorates, where our DFT code's match a calculation with all the electrons."}, "notes": ["A Bader charge is not an oxidation state: in a salt it's usually smaller, and in an alloy it also counts how the atoms share the space.", "Our own script averages the atoms' charges, and gives any maximum of the density on a bond between two like atoms of a non-metal or metalloid to those atoms.", "The remaining notes are on the crystal's structure and ground state.", "The gap in r²SCAN+U may be too narrow, but a U on Mo or W can also open a gap in a crystal that is really a metal.", "r²SCAN+U can choose the wrong magnetic order, or give one to a crystal that really has none."], "caution": "The crystal's structure or ground state is in some doubt; see the notes after the results.", "values": {"mean_charges_e": {"Co": 1.6, "Mo": 2.66, "F": -0.71}, "mean_basin_volumes_Å3": {"Co": 9.1, "Mo": 10.5, "F": 14.5}}, "structure": {"cell": {"a": 5.131, "c": 14.027}, "sites": [["Co", "3a", 0, 0, 0], ["Mo", "3b", 0, 0, 0.5], ["F", "18f", 0.0103, 0.3758, 0.2501]], "relaxed_in": "r²SCAN+U (U = 2.3 eV on Co and 2.7 eV on Mo)", "starting_structure": "a guess, made by putting other elements into another crystal's structure, and relaxing or resizing it with learned potentials"}, "ground_state": {"method": "r²SCAN+U", "program": "our DFT code", "energy_above_hull_meV_per_atom": 0, "magnetic_order": "ferrimagnetic", "kind_of_order_is_decided_in_this_method": false}, "notes_on_the_results": {"notes": ["The remaining notes are on the crystal's structure and ground state.", "The magnetic order is undecided, since a last start reached a state below the one that is given, and no other orders were tried there.", "Relaxed from bonds that are long and short in turn from ion to ion, which the starting structure's symmetry forbids, the crystal reaches a state with opposed spins that lies 6.7 meV per Co or Mo atom below the state that is given, with a gap of about 1.7 eV. That shifts atoms by up to 0.05 Å, and the gain includes any tilts or other moves that come with it. So it would distort, and the values are the undistorted crystal's."]}, "run_times": {"this_property": ["Our DFT code, r²SCAN+U single point with Bader charges (8 atoms, 432 k-points, spin-polarised): 50 s on 4 vCPUs (AMD EPYC)."]}}